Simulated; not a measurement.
{"formula": "V2GeC", "space_group": "P6_3/mmc", "property": "the elastic constants, and the bulk, shear and Young's moduli, in a hybrid", "method": {"name": "small strains in a hybrid, starting from the crystal as relaxed in HSEsol", "program": "dft", "run_in": "HSEsol", "as_run": ["The DFT code strained the relaxed crystal in HSEsol. Its stresses are corrected for a coarse k-mesh by runs of r²SCAN. r²SCAN has next to no gap there, so that correction is rough."], "in_general": "The crystal is strained slightly along each independent direction, in the hybrid that relaxed it and its own magnetic order. Each cell's atoms are relaxed on a coarse k-mesh, and r²SCAN's change of stress on a fine one corrects for that, except in a magnetic or correlated insulator, or where a strain nearly closes r²SCAN's gap. The moduli are Hill's means at 0 K. The DFT code relaxes the crystal and each strained cell's atoms, and gives the stresses. Our own scripts combine them and fit the constants.", "caveats": ["Those differ slightly, which adds to the error of any difference between the runs, and can by itself fail a check."]}, "caution": "Some of these results are doubtful; see the notes after them.", "values": {"bulk_modulus_in_GPa": 229, "shear_modulus_in_GPa": 126, "Young's_modulus_in_GPa": 320}, "structure": {"cell": {"a": 2.971, "c": 11.741}, "sites": [["V", "4f", "1/3", "2/3", 0.5896], ["Ge", "2c", "1/3", "2/3", 0.25], ["C", "2a", 0, 0, 0]], "relaxed_in": "HSEsol", "starting_structure": "a calculated one from the Materials Project"}, "notes_on_the_results": {"notes": ["The DFT code strained the relaxed crystal in HSEsol. Its stresses are corrected for a coarse k-mesh by runs of r²SCAN. r²SCAN has next to no gap there, so that correction is rough.", "Elastic constants in GPa (atoms relaxed under strains of about 2%, x along a and y in the plane of a and b): C₁₁ = 342, C₁₂ = 153, C₁₃ = 179, C₃₃ = 363, C₄₄ = 203.", "A polycrystal, by Hill's mean: bulk modulus 229 GPa, shear modulus 126 GPa, Young's modulus 320 GPa, Poisson's ratio 0.27.", "With 300 k-points on the coarse mesh in place of 243, the bulk and shear moduli are 229 and 126 GPa, and single strains' stiffnesses move by up to 2%.", "Held at the hybrid's lattice and not its own, and with its atoms relaxed, r²SCAN gives a bulk modulus of 245 GPa and a shear modulus of 126 GPa."], "on_the_method": {"caveats": ["With 300 k-points on the coarse mesh in place of 243, the bulk and shear moduli are 229 and 126 GPa, and single strains' stiffnesses move by up to 2%."]}}, "run_times": {"this_calculation": ["r²SCAN relaxation in a fixed cell for the elastic constants, 5 runs (8 atoms, 3,174 k-points): from 12 s (3 steps) to 2.4 min (4 steps) on 16 vCPUs, summing to 4.4 min.", "HSEsol relaxation in a fixed cell for the elastic constants, 4 runs (8 atoms, 243 k-points): from 79 s to 3.6 min (both of those: 4 steps) on 16 vCPUs (AMD EPYC), summing to 9.3 min.", "r²SCAN single point for the elastic constants, 8 runs (8 atoms): from 3 s (243 k-points) to 17 s (300 k-points) on 4 vCPUs (AMD EPYC), summing to 51 s.", "r²SCAN single point for the elastic constants, 2 runs (8 atoms, 3,174 k-points): 25 to 26 s each on 4 vCPUs (AMD EPYC).", "r²SCAN single point for the elastic constants, 2 runs (8 atoms, 3,174 k-points): 13 to 38 s each on 16 vCPUs.", "HSEsol single point for the elastic constants, 4 runs (8 atoms, 300 k-points): 31 s to 2.6 min each on 16 vCPUs, summing to 5.2 min.", "Together these used 5.4 vCPU-hours."]}}